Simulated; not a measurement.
{"formula": "C8H2O3Br2", "space_group": "P-1", "property": "relaxed structure and formation energy", "method": {"name": "r²SCAN+rVV10", "program": "dft", "known_error": "On molecular and organic crystals with hydrogen in our tests, none with a Hubbard U, it put 14 formation energies 0.1 eV per atom below their measured enthalpies, and made volumes 5% too small, on average. Its competing phases and elements may have used any of our builds. Put on one zero, their energies agreed within 0.13 meV per atom in nine of ten, but about one magnetic run in fifty ended in another state."}, "notes": ["The hull is built from a list of measured and predicted phases of these elements, in the same method. Most of those were relaxed by a learned potential and then loosely by DFT, which in a few left the potential's cell as it was.", "The cohesive energy is relative to free atoms, and not to free molecules.", "An organic compound can lie far above the hull and still keep, since its bonds change only over high barriers.", "A label such as C1 counts that element's sites, in the structure's order.", "The formation energy is relative to graphite, H₂ molecules, O₂ molecules and solid Br₂.", "Our list of phases has no other structure of this formula, so none was compared.", "In a crystal of molecules, the gap in r²SCAN+rVV10 was typically 35 to 45% narrower than by G₀W₀ in our tests."], "values": {"formation_energy_eV_per_atom": -0.271, "energy_above_hull_meV_per_atom": 235, "cohesive_energy_eV_per_atom": 5.46, "band_gap_eV": 2.6, "gap_is_direct": false, "least_direct_gap_eV": 2.67, "density_g_per_cm3": 2.51, "volume_Å3_per_atom": 13.51, "magnetic_order": "none", "dimensions_of_bonding": 0, "is_polar": false, "nearest_neighbours_Å": {"C–H": 1.08, "C–O": 1.2, "C–C": 1.38, "C–Br": 1.88}, "neighbours": {"C1 and C5": "1 H at 1.08 Å and 2 C at 1.38 to 1.39 Å (C–C–C 117°)", "C2 and C3": "2 C at 1.39 to 1.41 Å (121° apart) and 1 Br at 1.88 Å", "C4 and C6": "3 C at 1.38 to 1.47 Å", "C7 and C8": "2 O (1 at 1.20 and 1 at 1.39 to 1.40 Å) and 1 C at 1.47 Å", "H1 and H2": "1 C at 1.08 Å", "O1 and O2": "1 C at 1.20 Å", "O3": "2 C at 1.39 and 1.40 Å (110° apart)", "Br1 and Br2": "1 C at 1.88 Å"}, "lowest_mixture_of_other_formulas": [{"formula": "C", "share_of_atoms": 0.456}, {"formula": "CO2", "space_group": "Pa-3", "share_of_atoms": 0.233, "formation_energy_eV_per_atom": -1.384, "structure_is_from": "the Materials Project"}, {"formula": "(H3O)Br", "space_group": "R3m", "share_of_atoms": 0.222, "formation_energy_eV_per_atom": -0.827, "structure_is_from": "the Materials Project"}, {"formula": "Br2", "share_of_atoms": 0.089}], "energy_above_that_mixture_meV_per_atom": 235}, "measured": ["Measured at 297 K: a = 7.344 Å, b = 7.628 Å, c = 8.483 Å, α = 105.25°, β = 109.26° and γ = 91.29° (Ojala et al., Acta Crystallographica B, 1999; COD 2002939). The relaxed volume is 5.7% smaller. In the measured cell, the relaxed fractional coordinates put every atom but H within 0.11 Å of its measured place, and every H within 0.19 Å. A measured place of H is often rough, above all where it was found with X-rays, which hardly see H and put it too near the atom that it is bonded to.", "Measured: volume 14.32 Å³/atom (297 K, diffraction)."], "structure": {"cell": {"a": 7.236, "b": 7.438, "c": 8.335, "alpha": 104.99, "beta": 109.04, "gamma": 92.84}, "sites": [["C", "2i", -0.0006, 0.1615, 0.2888], ["C", "2i", 0.0303, 0.7042, 0.4221], ["C", "2i", 0.0788, 0.2123, 0.4736], ["C", "2i", 0.1897, 0.8015, 0.7855], ["C", "2i", 0.2196, 0.6643, 0.4998], ["C", "2i", 0.2961, 0.7154, 0.6829], ["C", "2i", 0.3134, 0.8384, 0.9725], ["C", "2i", 0.4887, 0.6963, 0.804], ["H", "2i", 0.0836, 0.0963, 0.2092], ["H", "2i", 0.301, 0.5959, 0.4188], ["O", "2i", 0.2859, 0.9117, 0.1071], ["O", "2i", 0.3717, 0.3678, 0.222], ["O", "2i", 0.4914, 0.7726, 0.9768], ["Br", "2i", 0.0744, 0.3533, 0.8265], ["Br", "2i", 0.3367, 0.166, 0.5799]], "relaxed_in": "r²SCAN+rVV10", "before_relaxation": {"source": "a measured one from the Crystallography Open Database", "space_group": "P-1", "cell": {"a": 7.344, "b": 7.628, "c": 8.483, "alpha": 105.25, "beta": 109.26, "gamma": 91.29}, "sites": [["C", "2i", 0.0033, 0.1619, 0.2943], ["C", "2i", 0.0273, 0.7037, 0.4227], ["C", "2i", 0.0778, 0.2125, 0.4774], ["C", "2i", 0.1846, 0.8005, 0.7788], ["C", "2i", 0.2165, 0.6648, 0.4985], ["C", "2i", 0.2898, 0.7158, 0.6792], ["C", "2i", 0.3058, 0.8387, 0.9642], ["C", "2i", 0.4816, 0.6932, 0.7992], ["H", "2i", 0.0751, 0.107, 0.2269], ["H", "2i", 0.2885, 0.6082, 0.4319], ["O", "2i", 0.2771, 0.9093, 0.0939], ["O", "2i", 0.382, 0.3695, 0.2264], ["O", "2i", 0.4831, 0.7696, 0.9693], ["Br", "2i", 0.0739, 0.3559, 0.8224], ["Br", "2i", 0.3339, 0.1637, 0.5815]]}}, "notes_on_the_results": {"notes": ["DFT reaches this structure both by itself and after a learned potential has taken the relaxation's first steps. No distortion of lower symmetry was looked for, except any that an order of spins or orbitals brings, so the crystal may be unstable against one.", "Its volume ends 6% smaller than in the measured structure from which it began. The calculation leaves out thermal and zero-point expansion.", "The strongest bonds, judged by their lengths, form separate C₈H₂O₃Br₂ groups, and the shortest contact between those is H–O at 2.24 Å. Between atoms other than H it is C–O at 3.02 Å.", "No moments survive from a start with parallel spins.", "The band gap is indirect, from a point near k = (−0.38, 0.15, 0.54) to the zone-boundary point k = (0, 0, 0.5). The least direct gap lies at a point near k = (−0.21, 0.12, 0.53). Here k is in the reciprocal axes of the conventional cell."]}, "run_times": {"relaxation_and_ground_state": ["The learned potential PET-MAD, first guess at the structure, which DFT may not use (30 atoms): 17 s on 4 vCPUs (Intel Xeon).", "r²SCAN+rVV10 single point, 2 runs (30 atoms, spin-polarised): 12 s (36 k-points) and 12 s (3×3×3 k-mesh) on 16 vCPUs (AMD EPYC).", "r²SCAN+rVV10 relaxation, 5 runs (30 atoms): from 12 s (36 k-points, 2 steps) to 31 s (36 k-points, 14 steps) on 16 vCPUs (AMD EPYC), summing to 88 s.", "r²SCAN+rVV10 single point with band energies, 2 runs (30 atoms, 36 k-points): 9 s (bands at 16 k-points) and 14 s (bands at 77 k-points) on 16 vCPUs (AMD EPYC).", "Together these used 37 vCPU-minutes."]}}